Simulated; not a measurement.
{"formula": "Ti2Ni2SnSb", "space_group": "I-42d", "property": "Mössbauer parameters", "of": {"nucleus": "121Sb"}, "method": {"name": "r²SCAN", "program": "dft", "known_error": "In our tests its isomer shifts missed 16 measured ones by 0.5 mm/s on average, and its quadrupole couplings missed 83 measured ones of various elements, three of them Sb's, by 10% in the median."}, "notes": ["The parameters are for atoms at rest. Velocities are for the γ ray of 37.13 keV. The coupling is eQVzz, for the ground level's tabulated quadrupole moment Q of −543 mb (Stone, IAEA, INDC(NDS)-0833, 2021).", "The isomer shift is against InSb, from the density at the nucleus by a straight line that is fitted to the measured shifts of 16 sites. In our tests that line put InSb itself at +0.47 mm/s, and not at zero. How well it ranks similar crystals hasn't been tested.", "Spin–orbit coupling is left out, which can move the gradients at and beside Sn and Sb. In our tests it moved some heavy elements' by next to nothing, and Bi's in Bi₂Se₃ by over half."], "structure": {"cell": {"a": 5.903, "c": 11.816}, "sites": [["Ti", "8c", 0, 0, 0.2479], ["Ni", "8d", 0.2546, 0.25, 0.125], ["Sn", "4a", 0, 0, 0], ["Sb", "4b", 0, 0, 0.5]], "relaxed_in": "r²SCAN", "starting_structure": "a guess, made by putting other elements into another crystal's structure, and relaxing or resizing it with learned potentials"}, "values": {"sites": {"Sb": {"isomer_shift_mm_per_s": 2.83, "quadrupole_coupling_mm_per_s": -0.43, "Vzz_1e21_V_per_m2": 0.97, "asymmetry": 0, "Vzz_axis": "along c"}}}, "ground_state": {"method": "r²SCAN", "program": "dft", "energy_above_hull_meV_per_atom": 10, "magnetic_order": "none"}, "notes_on_the_results": {"notes": ["By Löwdin's projections, Sb's valence shell holds 1.56 s and 3.89 p electrons, of which the p orbital along the axis of Vzz holds 1.30 electrons, and the two across it 1.30 each on average. These counts move charge from anions to cations, so they compare only between sites with like neighbours, and to about 0.03 electron. In our tests an imbalance of under 0.2 electron followed the gradient poorly. In a few test crystals an s electron was worth about −19 mm/s of shift, and a p electron +1."]}, "run_times": {"this_property": ["r²SCAN single point with electric field gradients (12 atoms, 972 k-points): 20 s on 16 vCPUs (AMD EPYC).", "r²SCAN single point with electric field gradients (12 atoms, 432 k-points): 45 s on 4 vCPUs (AMD EPYC).", "r²SCAN single point (12 atoms, 432 k-points): 58 s on 4 vCPUs (AMD EPYC).", "Together these used 12 vCPU-minutes."]}}